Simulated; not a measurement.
{"formula": "Eu2PtN2", "space_group": "I4/mmm", "property": "magnetic ground state among collinear orders", "method": {"name": "r²SCAN", "program": "dft", "known_error": "On compounds whose moments are Eu's in our tests, it told rightly whether a magnet has a net moment or is an antiferromagnet in 40 of 65, gave a net moment to 25 of the 51 antiferromagnets, and gave moments to all 6 that have no magnetic order. Its competing phases and elements may have used any of our builds. Put on one zero, their energies agreed within 0.13 meV per atom in nine of ten, but about one magnetic run in fifty ended in another state."}, "notes": ["The moments are spins alone, and a site's is that within a sphere whose radius is about 0.4 of its atom's shortest bond.", "The values with spin–orbit coupling rest on a further run, with no atom moved and the spins started along c. All the others leave it out.", "The polarisation is averaged over about 0.1 eV.", "Eu's filled 4f levels lie too high, and can add states of one spin at the Fermi level, so the polarisation may be far too large.", "r²SCAN puts Eu's filled 4f levels too high, which narrows the gap of a compound of divalent Eu or closes it, and its volume can be 5% too small. It also binds trivalent Eu too weakly, by about 0.6 eV for each Eu atom beyond its usual error, in our test against measurement.", "r²SCAN can give a metal moments that are too large, or that the real one lacks, and can choose the wrong order."], "caution": "Some of these results are doubtful; see the notes after them.", "values": {"magnetic_order": "ferrimagnetic", "kind_of_order_is_decided_in_this_method": true, "net_moment_μB_per_formula_unit": 12.0, "magnetisation_T": 1.71, "site_moments_μB": {"Eu": 6.28, "Pt": -0.29, "N": -0.36}, "spin_polarisation_at_fermi_level_percent": 98, "with_spin_orbit": {"sizes_of_spin_moments_μB": {"Eu": 6.24, "Pt": 0.28, "N": 0.34}, "net_spin_moment_μB_per_formula_unit": 11.99}, "without_it_on_the_same_k_points": {"sizes_of_spin_moments_μB": {"Eu": 6.28, "Pt": 0.29, "N": 0.36}, "net_spin_moment_μB_per_formula_unit": 12.0}, "list_of_orders": [{"order": "parallel spins on Eu with Pt opposed", "energy_meV_per_magnetic_atom": 0}, {"order": "spins opposed in none of the Eu–Eu pairs at 3.57 Å, all at 3.80 Å and none at 5.10 Å", "energy_meV_per_magnetic_atom": 26}, {"order": "spins opposed in half of the Eu–Eu pairs at 3.57 Å, all at 3.80 Å and all at 5.10 Å", "energy_meV_per_magnetic_atom": 41}, {"order": "spins opposed in 1/4 of the Eu–Eu pairs at 3.57 Å, none at 3.80 Å and half at 5.10 Å", "energy_meV_per_magnetic_atom": 43}]}, "structure": {"cell": {"a": 3.608, "c": 12.578}, "sites": [["Eu", "4e", 0, 0, 0.3491], ["Pt", "2a", 0, 0, 0], ["N", "4e", 0, 0, 0.1607]], "relaxed_in": "r²SCAN", "starting_structure": "a calculated one, made by putting other elements into a structure from the Materials Project or the Crystallography Open Database and relaxing it with the learned potential PET-OMat"}, "ground_state": {"method": "r²SCAN", "program": "dft", "energy_above_hull_meV_per_atom": 0}, "notes_on_the_results": {"notes": ["By their coarse meshes of k-points, the list's energies can be several meV off.", "Its Eu has a moment of about 6 μB, which marks it as trivalent, or nearly so. The real trivalent ion has no moment in its ground state, since its orbital moment, which is left out here, cancels its spin. r²SCAN also puts its one empty majority-spin 4f level at or just above the Fermi level, which closes any real gap or makes it far too narrow.", "The pairs that N bridges at over 140° are Eu–N–Eu at 5.10 Å (174°).", "This is the lowest state found from nine collinear starts. The list's distances and energies, per Eu, are from rougher runs with fewer k-points, on the structure relaxed from parallel spins. With the two compared states relaxed and with the full k-points, the best other state whose large spins aren't parallel lies 21 meV per Eu higher. The list leaves out further states, from +53 up.", "The minority spin has a gap of 0.48 eV, with the Fermi level within 0.05 eV of its lower edge.", "Spin–orbit coupling takes the ground state's density of states at the Fermi level from 0.75 to 0.93 per eV per atom. So large a change may come from a sharp peak, and is then unreliable."]}}